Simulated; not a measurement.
{"formula": "HfTiCSe", "space_group": "P-6m2", "property": "Bader charges", "method": {"name": "r²SCAN, with Bader's analysis of the density", "program": "our DFT code", "known_error": "In our tests on over 100 crystals, our DFT code's and VASP's mean charges of an element differed by 0.01 e in the median, and by about 0.3 e at most, in perchlorates, where our DFT code's match a calculation with all the electrons."}, "notes": ["Sites are numbered by element in the order of the structure's list, and are given only where an element's atoms differ by 0.05 e or more.", "A Bader charge is not an oxidation state: in a salt it's usually smaller, and in an alloy it also counts how the atoms share the space.", "Our own script averages the atoms' charges, and gives any maximum of the density on a bond between two like atoms of a non-metal or metalloid to those atoms.", "Electrons between the atoms, as in an electride, count as an atom's unless the density has a maximum there.", "The values leave out spin–orbit coupling."], "structure": {"cell": {"a": 3.361, "c": 12.006}, "sites": [["Hf", "2g", 0, 0, 0.3374], ["Ti", "2h", "1/3", "2/3", 0.1494], ["C", "2i", "2/3", "1/3", 0.2391], ["Se", "1a", 0, 0, 0], ["Se", "1d", "1/3", "2/3", 0.5]], "relaxed_in": "r²SCAN", "starting_structure": "a calculated one from the Open Quantum Materials Database"}, "values": {"mean_charges_e": {"Hf": 1.81, "Ti": 1.61, "C": -2.17, "Se": -1.25}, "charges_of_unlike_sites_e": {"Se1": -1.2, "Se2": -1.3}, "mean_basin_volumes_Å3": {"Hf": 12.4, "Ti": 9.3, "C": 14.4, "Se": 22.5}}, "ground_state": {"method": "r²SCAN", "program": "our DFT code", "energy_above_hull_meV_per_atom": 15, "magnetic_order": "none"}, "run_times": {"this_property": ["Our DFT code, r²SCAN single point with Bader charges (8 atoms, 1,125 k-points): 62 s on 4 vCPUs (Intel Xeon)."]}}